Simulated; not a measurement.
{"formula": "AgCrTaS4", "space_group": "Imma", "property": "magnetic moments under pressure", "method": {"name": "r²SCAN, from cells of slightly less and more volume with the shape and atoms relaxed, at 0 K", "program": "dft", "known_error": "In our tests of r²SCAN on three strongly magnetic metals, the net moment's fall with pressure was within 12% of the measured one in two of them, but three times too small in YFe₂, and in 29 crystals whose d ln m/d ln V was 1 or more, another meta-GGA found no magnetic order in half, and typically differed by a factor of two in the rest."}, "notes": ["The values leave out spin–orbit coupling.", "The remaining notes are on the crystal's structure and ground state.", "Without a U, r²SCAN can turn an insulating sulfide or selenide with moments into a metal, as r²SCAN did GaV₄S₈ in our tests, though most such metals had no gap in HSE06 either.", "r²SCAN can give a metal moments that are too large, or that the real one lacks, and can choose the wrong order."], "structure": {"cell": {"a": 7.084, "b": 7.443, "c": 10.447}, "sites": [["Ag", "4e", 0, 0.25, 0.6274], ["Cr", "4a", 0, 0, 0], ["Ta", "4c", 0.25, 0.25, 0.25], ["S", "8h", 0, 0.0174, 0.235], ["S", "8i", 0.225, 0.25, 0.0154]], "relaxed_in": "r²SCAN", "starting_structure": "a calculated one from the Alexandria database"}, "values": {"log_moment_slope_with_log_volume": 1.39, "hydrostatic_bulk_modulus_GPa": 82.6}, "ground_state": {"method": "r²SCAN", "program": "dft", "energy_above_hull_meV_per_atom": 69, "magnetic_order": "ferromagnetic"}, "notes_on_the_results": {"notes": ["With 2% less and more volume (steps of 0.02 in ln V), and the shape and atoms relaxed, in the same magnetic order, the pressure changes by +1.73 and −1.57 GPa, which is a bulk modulus of 82.6 GPa. Each 1% of volume changes a by 0.38%, b by 0.34% and c by 0.27%.", "The integral of the spin density's size, which is 0.58 μB per atom, changes by −2.90% when squeezed and by +2.65% when stretched, so d ln m/d ln V is 1.39. The net moment changes by −0.080 and +0.070 μB per formula unit."]}, "run_times": {"this_property": ["r²SCAN relaxation in a fixed cell, 6 runs (14 atoms, 7×7×7 k-mesh, spin-polarised): from 28 s (3 steps) to 50 s (4 steps) on 16 vCPUs (AMD EPYC), summing to 3.6 min."]}}